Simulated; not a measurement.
{"reaction": "Ba(NMe2)2 → Ba(NMe2) + NMe2", "what": "Loss of NMe2 from bis(dimethylamido)barium as a radical, in the gas", "ligands": {"NMe2": "dimethylamido"}, "about": "Each species is calculated as one uncharged molecule in vacuum, in its lowest form found, whatever its form in a real solid, liquid or vapour. Molecules are chosen to fill series, and some have never been made.", "series": ["Loss of NMe2 from M(NMe2)2 as a radical, in the gas", "Loss of X from BaX2 as a radical, in the gas"], "method": {"program": "The DFT code, in Gaussian basis sets, with all electrons and scalar relativity (X2C).", "structures": "Shapes, conformers and spins were searched with the learned potential OrbMol-v2. The lowest few of each spin were then relaxed in PBE0-D3(BJ), which also gave the harmonic vibrations. That used x2c-TZVPPall on C and H, and the energies' basis on other atoms.", "energies": "Single points on those structures, each with a search for lower electronic states, in x2c-TZVPPall (quadruple zeta from K on) with added diffuse functions, and with no counterpoise correction. Open shells are unrestricted, and so is a singlet where that lowers it. Each species has the spin that is lowest in ωB97M-V, which is the main method. ωB97M(2) is a double hybrid.", "CCSD(T)": "On restricted Hartree–Fock orbitals, in x2c-TZVPPall, plus MP2's change on going to x2c-QZVPPall with added diffuse functions. Hf to Hg instead have cc-pwCVTZ-PP and cc-pwCVQZ-PP, with core potentials. The valence is correlated, with any shells just under it, and the rest is frozen. It isn't extrapolated to a complete basis.", "thermal_terms": "An ideal gas at 1 bar, of rigid rotors with PBE0-D3(BJ)'s unscaled harmonic vibrations. The entropy of modes under about 100 cm⁻¹ is damped by Grimme's formula. Only one conformer counts, so entropies and free energies of floppy molecules are rough. All the methods share these terms, and the spin–orbit shift.", "charges_and_bond_orders": "Intrinsic charges and spin populations come from the DFT code's own form of intrinsic atomic orbitals, and bond orders are Wiberg–Mayer indices in similar orbitals.", "spin_orbit_coupling": "Its shift is that of self-consistent two-component PBE0, in a triple-zeta basis with spin–orbit core potentials on heavy atoms. A light degenerate radical has its first-order lowering instead, and a free F, Cl or Br atom has its hydride's shift plus that lowering (an atom's from the DFT code's built-in PBE atom)."}, "check_against_measurements": "This reaction counts as unchecked, as the check had too few cases like it. On 36 measured main-group bond enthalpies (nearly all to H, halogens or alkyls, and none of them to Ga or In), ωB97M-V is off by a mean of 10 kJ/mol (3.1%), and passes the marks that were set beforehand.", "check_of_the_search": "Of 139 random reactions that were searched again, with 2.5 times the effort and other random starts, 0 of 263 species and 2 of 32 saddles came out over 4 kJ/mol lower. The largest fall in a barrier was 41 kJ/mol (13%). The reaction enthalpies moved by a mean of 0.1 kJ/mol (0.04%). That leaves out 1 whose repeat hadn't ended.", "products_less_reactants": {"enthalpy_at_298_K_kJ_per_mol": {"ωB97M-V": 263.6, "PBE0-D3(BJ)": 247.8, "r²SCAN-D4": 242.8, "ωB97M(2)": 252.1, "CCSD(T)": 254.6}, "agreement": "The 5 values agree on its sign. They span 21 kJ/mol, or 8% of ωB97M-V's.", "its_parts_kJ_per_mol": {"ωB97M-V electronic energy": 268.2, "spin–orbit shift": 0.4, "PBE0-D3(BJ) zero-point energy": -4.7, "heating to 298 K": -0.3}, "PBE0-D3(BJ)_entropy_at_298_K_J_per_mol_K": 171, "ωB97M-V_Gibbs_energy_at_1_bar_kJ_per_mol": {"298 K": 213, "500 K": 176, "700 K": 140}, "D3(BJ)_dispersion's_part_of_PBE0's_value_kJ_per_mol": 8.8}, "the_broken_bond_in_PBE0-D3(BJ)": {"ligand": "NMe2", "distances_Å": {"Ba–N": 2.384}, "bond_order": 0.36, "relaxed_force_constant_N_per_m": 143, "ligand's_intrinsic_charge_e": -0.96, "ligand's_Bader_charge_e": -0.74, "electronic_energy_to_part_the_unrelaxed_fragments_kJ_per_mol": 255, "their_relaxation_afterwards_kJ_per_mol": {"the rest": -2, "the ligand": -3}}, "ceilings_on_the_rate": {"method": "A rough ceiling, as no path was searched: the equilibrium constant, times the rate at which the two products would rejoin if every collision of hard spheres 5 Å across did so, and at most kT/h. A barrier to rejoining, a change of spin or the need to line up makes the real rate lower, perhaps by powers of ten. It's the forward rate alone, in the high-pressure limit, so a small molecule at a reactor's pressure can be far slower, and a surface far faster. The rates aren't checked against measurements, and an error of 10 kJ/mol changes one 8-fold at 300 °C. The methods share their entropies, whose error can be tenfold too, and isn't in the spread.", "200 °C": {"log10_of_the_rate_per_s": {"ωB97M-V": -10.2, "PBE0-D3(BJ)": -8.4, "r²SCAN-D4": -7.9, "ωB97M(2)": -8.9, "CCSD(T)": -9.2}, "spread_across_methods_in_powers_of_ten": 2.3, "in_ωB97M-V": {"set_by": "the products' parting", "ΔH_kJ_per_mol": 262, "log10_of_the_prefactor_of_exp(−ΔH/RT)_per_s": 18.7}}, "300 °C": {"log10_of_the_rate_per_s": {"ωB97M-V": -5.1, "PBE0-D3(BJ)": -3.6, "r²SCAN-D4": -3.2, "ωB97M(2)": -4.0, "CCSD(T)": -4.2}, "spread_across_methods_in_powers_of_ten": 1.9, "in_ωB97M-V": {"set_by": "the products' parting", "ΔH_kJ_per_mol": 260, "log10_of_the_prefactor_of_exp(−ΔH/RT)_per_s": 18.6}}, "400 °C": {"log10_of_the_rate_per_s": {"ωB97M-V": -1.5, "PBE0-D3(BJ)": -0.3, "r²SCAN-D4": 0.1, "ωB97M(2)": -0.6, "CCSD(T)": -0.8}, "spread_across_methods_in_powers_of_ten": 1.6, "in_ωB97M-V": {"set_by": "the products' parting", "ΔH_kJ_per_mol": 259, "log10_of_the_prefactor_of_exp(−ΔH/RT)_per_s": 18.6}}}, "species": [{"species": "Ba(NMe2)2", "name": "bis(dimethylamido)barium", "formula": "C4H12BaN2", "spin": "singlet", "starts_relaxed": {"by the learned potential": 32, "by DFT, until clearly higher": 3}, "in_PBE0-D3(BJ)": {"bonds_to_the_centre": [{"ligand": "NMe2", "count": 2, "distances_Å": {"Ba–N": 2.384}, "bond_order": 0.36, "relaxed_force_constant_N_per_m": 143, "ligand's_intrinsic_charge_e": -0.96}], "angles_degrees": {"N–Ba–N": [117]}, "centre's_charge_e": {"intrinsic": 1.93, "Bader": 1.49}, "dipole_moment_D": 5.47, "highest_filled_level_eV": -4.59, "orbital_gap_eV": 3.42, "zero_point_energy_kJ_per_mol": 415.5, "entropy_at_298_K_J_per_mol_K": 446, "strongest_harmonic_infrared_bands_[cm⁻¹,km/mol]": [[962, 264], [1219, 151], [2890, 399], [2905, 862], [2959, 213]], "atoms_Å": "Ba 0.000 0.000 0.000; C -0.836 3.183 0.047; N -0.474 2.161 -0.887; C -0.470 2.668 -2.228; H -0.145 4.048 0.047; H -1.846 3.602 -0.125; H -0.840 2.795 1.080; H -1.456 3.056 -2.546; H -0.193 1.883 -2.941; H 0.244 3.499 -2.373; C 0.752 -1.683 -2.983; N 0.607 -1.700 -1.557; C 0.891 -2.998 -1.028; H 0.074 -2.391 -3.495; H 0.533 -0.687 -3.386; H 1.773 -1.945 -3.317; H 0.780 -3.013 0.070; H 1.922 -3.345 -1.236; H 0.221 -3.790 -1.414"}}, {"species": "Ba(NMe2)", "name": "(dimethylamido)barium", "formula": "C2H6BaN", "spin": "doublet", "⟨S²⟩_in_ωB97M-V": 0.75, "starts_relaxed": {"by the learned potential": 16, "by DFT, until clearly higher": 1}, "in_PBE0-D3(BJ)": {"bonds_to_the_centre": [{"ligand": "NMe2", "count": 1, "distances_Å": {"Ba–N": 2.321}, "bond_order": 0.4, "relaxed_force_constant_N_per_m": 168, "ligand's_intrinsic_charge_e": -0.99}], "centre's_charge_e": {"intrinsic": 0.99, "Bader": 0.73}, "centre's_intrinsic_spin_population": 0.97, "dipole_moment_D": 1.41, "highest_filled_level_eV": -3.2, "orbital_gap_eV": 1.74, "zero_point_energy_kJ_per_mol": 208.1, "entropy_at_298_K_J_per_mol_K": 338, "strongest_harmonic_infrared_bands_[cm⁻¹,km/mol]": [[960, 108], [2915, 66], [2928, 227], [2945, 79], [2972, 147]], "atoms_Å": "Ba 0.000 0.000 0.000; C 2.945 0.778 -1.621; N 1.538 0.508 -1.663; C 1.019 0.575 -2.998; H 3.535 0.064 -2.222; H 3.199 1.785 -1.994; H 3.322 0.715 -0.593; H -0.065 0.368 -3.011; H 1.480 -0.160 -3.681; H 1.148 1.566 -3.466"}}, {"species": "NMe2", "name": "dimethylaminyl radical", "formula": "C2H6N", "smiles": "C[N]C", "spin": "doublet", "⟨S²⟩_in_ωB97M-V": 0.754}], "run_times": ["search over shapes, conformers and spins, with the learned potential OrbMol-v2, 3 runs (9 to 19 atoms): 11 to 93 s each on 4 vCPUs (AMD EPYC).", "PBE0-D3(BJ) relaxations and vibrations, in the DFT code (19 atoms): 541 s on 8 vCPUs (AMD EPYC).", "single points in four functionals, with PBE0's charges and bond orders, in the DFT code (19 atoms): 146 s on 8 vCPUs (AMD EPYC).", "PBE0-D3(BJ) relaxations and vibrations, in the DFT code, 2 runs (9 to 10 atoms): 16 to 266 s each on 4 vCPUs (AMD EPYC).", "single points in four functionals, with PBE0's charges and bond orders, in the DFT code, 2 runs (9 to 10 atoms): 31 to 255 s each on 4 vCPUs (AMD EPYC).", "PBE0 single points without and with spin–orbit coupling, in the DFT code (19 atoms): 12 s on 8 vCPUs (AMD EPYC).", "CCSD(T) in a triple-zeta basis, and MP2 in a quadruple-zeta one, in the DFT code (19 atoms): 341 s on 32 vCPUs (AMD EPYC).", "PBE0 single points without and with spin–orbit coupling, in the DFT code, 2 runs (9 to 10 atoms): 23 to 53 s each on 4 vCPUs (AMD EPYC).", "CCSD(T) in a triple-zeta basis, and MP2 in a quadruple-zeta one, in the DFT code (10 atoms): 265 s on 16 vCPUs (AMD EPYC).", "CCSD(T) in a triple-zeta basis, and MP2 in a quadruple-zeta one, in the DFT code (9 atoms): 28 s on 8 vCPUs (AMD EPYC).", "PBE0-D3(BJ) single points of the two unrelaxed fragments, in the DFT code (10 atoms): 13 s on 4 vCPUs (AMD EPYC)."]}